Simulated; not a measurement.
{"formula": "Y2(CN2)3", "space_group": "C2/m", "property": "core-level binding energy in X-ray photoemission", "of": {"line": "Y 3d5/2"}, "method": {"name": "HSE06 without the valence electrons' spin–orbit coupling, with a core electron taken out of one atom in a supercell of 66 atoms, and the valence electrons relaxed (ΔSCF)", "program": "dft", "known_error": "In our tests without moments, this calculation in HSE06 put 15 measured lines of elements past Ti too low by 0.4 to 2.8 eV, so only differences between one element's crystals should be set against measurements."}, "notes": ["The hole leaves the supercell charged. The DFT code adds 0.54 eV for its periodic images, with the electrons' permittivity of 3.2 to 6.1 that it gives in r²SCAN.", "Counted from the valence band's top, an energy tells as much of that top as of the atom's charge, and a spectrum that is counted from the Fermi level would lie higher.", "The energies are the calculation's own, with no measured line to set their scale. In the supercell, the DFT code's search for a lower state of the electrons was off. Satellites, vibrations and surfaces are left out.", "The remaining notes are on the crystal's structure and ground state.", "The gap in r²SCAN is typically 20 to 30% too narrow, by our tests."], "structure": {"cell": {"a": 14.299, "b": 3.779, "c": 5.219, "beta": 95.94}, "sites": [["Y", "4i", 0.1342, 0, 0.5704], ["C", "2a", 0, 0, 0], ["C", "4i", 0.3284, 0, 0.9057], ["N", "4i", 0.0119, 0, 0.2354], ["N", "4i", 0.31, 0, 0.6682], ["N", "4i", 0.3434, 0, 0.1376]], "relaxed_in": "r²SCAN", "starting_structure": "a calculated one from the Materials Cloud three-dimensional crystals database, as copied in the data set Massive Atomic Diversity"}, "values": {"binding_energy_from_the_valence_band_top_eV": 155.08, "counted_from": "the valence band's top"}, "ground_state": {"method": "r²SCAN", "program": "dft", "energy_above_hull_meV_per_atom": 0, "magnetic_order": "none"}, "notes_on_the_results": {"notes": ["The same calculation in plain r²SCAN gives 156.84 eV. Part of that difference is the core's own, and alike in all of the element's crystals."]}, "run_times": {"this_property": ["HSE06 single point (11 atoms, 36 k-points): 56 s on 16 vCPUs (Intel Xeon).", "r²SCAN DFPT permittivity and Born charges with their ground state (11 atoms, 144 k-points, 576-point k-mesh for the field's response in a reduced basis): 84 s on 16 vCPUs (AMD EPYC).", "pydefect, image-charge correction: 2 s on 4 vCPUs (AMD EPYC).", "HSE06 ΔSCF core-level binding energy from a ground state and a spin-polarised core-hole run (66 atoms, 6 k-points): 16 min on 16 vCPUs (Intel Xeon).", "r²SCAN single point (11 atoms, 36 k-points): 11 s on 4 vCPUs (Intel Xeon).", "r²SCAN ΔSCF core-level binding energy from a ground state and a spin-polarised core-hole run (66 atoms, 6 k-points): 76 s on 16 vCPUs (Intel Xeon).", "Together these used 5.3 vCPU-hours."]}}